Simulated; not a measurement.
{"molecule": "SiF2(NMe2)", "what": "The cross section and rate for the ionisation of (dimethylamido)difluorosilicon by electrons, with its polarisability, in the gas", "formula": "C2H6F2NSi", "ligands": {"NMe2": "dimethylamido"}, "about": "Each species is calculated as one molecule in vacuum, in its lowest form found. Molecules are chosen to fill series, and some have never been made.", "series": ["The ions of MF2(NMe2), in the gas", "The ions of Si(NMe2)X2, in the gas", "The ions of SiF2X, in the gas", "The ions of SiFₙ(NMe2), in the gas", "The ions of SiF₃₋ₙ(NMe2)ₙ, in the gas"], "method": {"structure": "The lowest form found of the neutral, a doublet, from starts that the learned potential OrbMol-v2 proposed. It was relaxed in ωB97X-D3(BJ), in PySCF.", "cross_section": "The binary-encounter-Bethe (BEB) model of Kim and Rudd (Phys. Rev. A 50, 3954), a formula with no fitted constant, on the binding and kinetic energies of Hartree–Fock orbitals from PySCF 2.15.1. Those are in def2-TZVP. The level with the largest share (92%) of the orbital that ωB97X-D3(BJ)'s ion lacks is moved to ωB97M-V's vertical ionisation energy, as is any that lies above that, and the others keep Hartree–Fock's energies, which are often too deep. The rates depend strongly on those levels, so they're rougher than the peak. It's the total over all the ions that a collision gives, but leaves out excitation followed by autoionisation. Orbitals of like energies are listed together. Atoms beyond Ne have that basis uncontracted, and SBKJC core potentials, after Huo and Kim (Chem. Phys. Lett. 319, 576). Ionisation from those cores is left out.", "on_G₀W₀'s_levels": "The same sum, on ωB97X-D3(BJ)'s orbitals in that basis, with their binding energies from PySCF's G₀W₀ (density-fitted, by analytic continuation), and with no level moved. Each estimates a band of the photoelectron spectrum, without spin–orbit coupling, though beyond about 20 eV a real band often breaks up into satellites. Levels that DFT puts deeper than 40 eV only keep DFT's energies, and are marked so. A level's make-up is Löwdin's, in the free atoms' orbitals. Each spin has levels of its own, which only roughly stand for the ion's multiplets.", "dipole_and_polarisability": "ωB97M-V without its VV10 term, in PySCF, with all electrons in x2c-TZVPPall and diffuse functions. The polarisability is the electronic part alone, from the dipole in small static fields."}, "checks_against_measurements": ["On 13 measured peak cross sections of main-group molecules (etchants, CO2 and halides of Si, Ga, Ge and Sn), BEB on Hartree–Fock's levels is off by a mean of 1.54 Å² (20.6%), and it misses the limits that were set beforehand (20% in values, 50% in their differences, and 85% of those with the right sign). Its mean signed error is -9.8%, and its largest is 3.71 Å². Its differences between related molecules are 38% off, and 10 of the 11 that are clearly not zero have the right sign. On those 13, BEB on G₀W₀'s levels is off by 22.7%, and misses the limits too. On 7 more (alcohols, oxides of nitrogen and C2H2), which are too few to judge, the two are off by 12.5% and 20.6%, or 16.1% and 19.5% with a rough value for SiMe4.", "The rates, and the cross sections away from the peak, aren't checked.", "On 240 measured photoelectron bands up to 20 eV, of 50 small closed-shell molecules with no metal (matched in order), G₀W₀ is off by a mean of 0.24 eV (1.6%) and at most 1.0 eV, which passes the limit of 3% that was set beforehand. On 58 measured first bands of closed shells, many with heavy atoms, G₀W₀ is off by a mean of 0.15 eV (1.3%) and at most 0.5 eV, which passes the limit of 3% that was set beforehand. Radicals' aren't checked.", "On 16 measured polarisabilities (of hydrides, halides, three metallocenes and OsO4), ωB97M-V is off by a mean of 0.31 Å³ (3.6%), which passes the limit of 6% that was set beforehand, as do its trends. It had no case like this one, so this counts as unchecked."], "vertical_ionisation_energy_eV": {"ωB97M-V": 8.17, "PBE0-D3(BJ)": 8.27, "r²SCAN-D4": 8.17, "B2GP-PLYP-D3(BJ)": 8.19, "CCSD(T)": 8.13}, "Hartree–Fock_orbitals_[binding_eV,kinetic_eV,electrons]": [[9.5, 35.6, 1, "moved to the ionisation energy"], [10.3, 39.5, 1], [11.5, 35.8, 1], [14.4, 35.8, 2], [14.5, 34.8, 2], [15.2, 27.7, 2], [16.6, 46.5, 2], [17.3, 43.4, 3], [17.6, 80.1, 3], [17.8, 46.6, 1], [18.1, 75.7, 2], [18.8, 72.0, 1], [19.0, 56.9, 2], [19.2, 77.0, 1], [19.6, 78.9, 1], [20.7, 65.9, 1], [21.2, 64.1, 1], [23.9, 38.3, 2], [26.4, 37.1, 2], [33.1, 46.8, 2], [43.2, 102.6, 4], [306.5, 435.9, 4], [423.4, 601.8, 2], [715.3, 1013.4, 4]], "BEB_cross_section_Å²": {"10 eV": 0.186, "12 eV": 0.494, "15 eV": 1.08, "20 eV": 2.89, "30 eV": 6.55, "50 eV": 10.1, "70 eV": 11.2, "100 eV": 11.3, "200 eV": 9.52, "500 eV": 5.86, "1000 eV": 3.62}, "its_peak": {"eV": 88, "Å²": 11.4}, "BEB_rate_coefficient_for_Maxwellian_electrons_m³_per_s": {"kT = 2 eV": {"value": 2.7e-16, "with_the_methods'_highest_and_lowest_ionisation_energies": [2.6e-16, 2.7e-16]}, "kT = 3 eV": {"value": 1.8e-15, "with_the_methods'_highest_and_lowest_ionisation_energies": [1.8e-15, 1.9e-15]}, "kT = 5 eV": {"value": 1.2e-14, "with_the_methods'_highest_and_lowest_ionisation_energies": [1.1e-14, 1.2e-14]}, "kT = 10 eV": {"value": 6.6e-14, "with_the_methods'_highest_and_lowest_ionisation_energies": [6.5e-14, 6.6e-14]}}, "on_G₀W₀'s_levels": {"G₀W₀_levels_[binding_eV,kinetic_eV,electrons,make-up]": [[8.6, 37.3, 1, "29% N 2p, 26% Si 3s"], [9.6, 40.9, 1, "63% N 2p"], [10.4, 39.9, 1, "45% N 2p"], [13.5, 40.9, 2, "32% C 2p, 26% N 2p"], [13.8, 36.2, 2, "52% C 2p, 32% H 1s"], [14.5, 28.9, 2, "59% C 2p, 37% H 1s"], [15.2, 82.1, 3, "89% F 2p"], [15.5, 81.7, 1, "91% F 2p"], [15.7, 69.3, 2, "72% F 2p"], [16.1, 50.2, 2, "34% C 2p, 29% F 2p"], [16.2, 68.4, 2, "76% F 2p"], [16.3, 32.5, 1, "43% C 2p, 20% H 1s"], [16.5, 37.2, 1, "35% C 2p, 20% F 2p"], [17.3, 48.1, 2, "37% F 2p, 24% C 2p"], [17.3, 71.9, 2, "76% F 2p"], [18.9, 58.1, 2, "52% F 2p"], [21.5, 39.0, 2, "26% H 1s, 23% C 2s"], [23.6, 38.3, 2, "47% C 2s, 31% H 1s"], [28.5, 47.8, 2, "46% N 2s, 22% C 2s"], [37.1, 102.8, 4, "86% F 2s"], [280.5, 435.5, 4, "99% C 1s", "DFT's"], [392.4, 601.4, 2, "100% N 1s", "DFT's"], [673.6, 1012.9, 4, "100% F 1s", "DFT's"]], "BEB_cross_section_Å²": {"10 eV": 0.15, "12 eV": 0.537, "15 eV": 1.26, "20 eV": 3.65, "30 eV": 7.78, "50 eV": 11.6, "70 eV": 12.7, "100 eV": 12.8, "200 eV": 10.6, "500 eV": 6.5, "1000 eV": 4.01}, "its_peak": {"eV": 85, "Å²": 12.9}, "BEB_rate_coefficient_for_Maxwellian_electrons_m³_per_s": {"kT = 2 eV": 2.8e-16, "kT = 3 eV": 2.1e-15, "kT = 5 eV": 1.4e-14, "kT = 10 eV": 7.7e-14}, "agreement": "Its first level, at 8.55 eV, is 5% above ωB97M-V's vertical ionisation energy. Its peak is 13% above that on Hartree–Fock's levels, and its rate at kT = 3 eV is 14% above theirs."}, "in_ωB97M-V": {"dipole_moment_D": 2.87, "mean_polarisability_Å³": 9.52}, "atoms_in_ωB97X-D3(BJ)_Å": "Si 0.000 0.000 0.000; F -0.735 -1.426 -0.033; F -1.121 1.139 0.147; C 1.464 -0.863 -2.176; N 0.767 0.222 -1.504; C 1.124 1.547 -1.985; H 1.152 -1.825 -1.768; H 1.222 -0.853 -3.245; H 2.553 -0.773 -2.071; H 0.570 2.311 -1.438; H 2.197 1.745 -1.873; H 0.868 1.639 -3.047", "run_times": ["ωB97X-D3(BJ) relaxations of a neutral species, with its vibrations, and its single points in four functionals and with spin–orbit coupling, and its ions at that structure, its Hartree–Fock orbitals and its dipole in small fields, in PySCF (12 atoms): 1,734 s on 4 vCPUs (AMD EPYC).", "ωB97X-D3(BJ) single points of a neutral and its cation, with the neutral's Hartree–Fock orbitals and G0W0 levels, in PySCF (12 atoms): 72 s on 4 vCPUs (AMD EPYC)."]}